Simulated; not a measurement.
{"formula": "CuGaTe2", "space_group": "I-42d", "property": "the band gap in LAK, TASK, mTASK or HLE17, semilocal stand-ins for a hybrid", "method": {"name": "a meta-GGA made for gaps, starting from the crystal as relaxed in r²SCAN+rVV10", "program": "VASP 6.6.1", "settings": {"functional": "TASK"}, "run_in": "TASK", "in_general": "Each meta-GGA is self-consistent on the ground state's structure and magnetic order, without spin–orbit coupling. In our tests against measured gaps, mean errors for s–p semiconductors and wide-gap insulators were: TASK +0.1 and −0.5 eV, mTASK +0.4 and +0.5, LAK −0.2 and −2.4, HLE17 −0.3 and −1.7, and r²SCAN −0.6 and −2.5. All were low for oxides with empty d shells, and TASK averaged −0.7 in oxides and fluorides. VASP gives the levels, and our own scripts find the band edges. Any check in GPAW calls Libxc through a wrapper of our own for LAK and HLE17, and makes some of its PAW files afresh."}, "structure": {"cell": {"a": 6.002, "c": 11.954}, "sites": [["Cu", "4a", 0, 0, 0], ["Ga", "4b", 0, 0, 0.5], ["Te", "8d", 0.2382, 0.25, 0.125]], "relaxed_in": "r²SCAN+rVV10", "starting_structure": "a calculated one from the Materials Project"}, "values": {"band_gap_in_TASK_in_eV": 1.19, "excess_of_the_least_direct_gap_over_the_band_gap_in_TASK_in_eV": 0}, "notes_on_the_results": {"notes": ["Band gap in TASK, by VASP, on the structure that r²SCAN+rVV10 gave: 1.19 eV, direct, at Γ.", "Band gap in r²SCAN+rVV10 itself, by our DFT code in the ground state: 0.78 eV, direct, at Γ."]}, "run_times": {"this_calculation": ["VASP, TASK ground state and band-edge search (8 atoms, 5×5×5 k-mesh): 2.5 min on 16 vCPUs (Intel Xeon)."]}}